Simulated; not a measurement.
{"formula": "CsHoCdTe3", "space_group": "Cmcm", "property": "large polarons", "method": {"name": "r²SCAN+rVV10, by Fröhlich's model and Feynman's solution of it, from the band masses, the Born charges and the vibrations at Γ, with the response to a field in r²SCAN", "program": "our DFT code", "known_error": "In our tests on six simple semiconductors and halides, the electrons' coupling lay within 20% of the value that follows from measurements in five (listed by Devreese, arXiv:cond-mat/0004497) and was half of it in CuCl (whose measured phonon we took from memory), and holes, edges of d or f bands and compounds of Pb, Bi or Po weren't tested; none of those tests used our PAW files with 4f in the core."}, "notes": ["Spin–orbit coupling is left out. Where an edge is made of the levels of Te, other than s levels, it can change that carrier's mass severalfold, and the other values change with the mass.", "With 4f held in the core, the band edges are those of the other electrons, and the real crystal may have a 4f level between them.", "Masses are in electron masses, at the polar phonons' energy from each band edge, and α is the Fröhlich coupling. The model leaves out short-range forces, which can trap a carrier whatever its α.", "Here k is in the reciprocal vectors of the cell that is given.", "The remaining notes are on the crystal's structure and ground state.", "Ho is calculated as trivalent, with its 4f electrons held in the core, so their moment and levels are left out. Its PAW file is pslibrary's, regenerated with an added f projector that was set by agreement with VASP.", "The gap in r²SCAN+rVV10 is typically 20 to 30% too narrow, by our tests.", "With spin–orbit coupling a gap in r²SCAN+rVV10 is usually too narrow, so it needn't be nearer the real one than the gap without.", "The ground state's values with spin–orbit coupling are our DFT code's without it, plus the changes that VASP finds in r²SCAN, since our DFT code can't add it with our PAW files that hold 4f electrons in the core."], "caution": "The crystal's structure or ground state is in some doubt; see the notes after the results.", "values": {"electron_frohlich_coupling": 1.78, "electron_polaron_binding_meV": 29, "electron_polaron_mass_m_e": 0.74, "hole_frohlich_coupling": 1.67, "hole_polaron_binding_meV": 27, "hole_polaron_mass_m_e": 0.61, "mean_longitudinal_polar_phonon_meV": 16}, "structure": {"cell": {"a": 4.476, "b": 16.729, "c": 11.731}, "sites": [["Cs", "4c", 0, 0.2512, 0.25], ["Ho", "4a", 0, 0, 0], ["Cd", "4c", 0, 0.5414, 0.25], ["Te", "4c", 0, 0.936, 0.25], ["Te", "8f", 0, 0.3758, 0.5442]], "relaxed_in": "r²SCAN+rVV10", "starting_structure": "a measured one from the Crystallography Open Database"}, "ground_state": {"method": "r²SCAN+rVV10", "program": "our DFT code", "energy_above_hull_meV_per_atom": 0, "magnetic_order_without_4f_moments": "none"}, "notes_on_the_results": {"notes": ["ε∞ is 6.08 and ε₀ is 11.7, and 1/ε∞ − 1/ε₀, as a mean over directions, is 0.0778. The longitudinal polar modes that screen most lie between 10 and 21 meV.", "Electrons, at the zone-boundary point k = (0, 1, 0): the conductivity mass is 0.47, and α uses ⟨√m⟩² = 0.60. Summed over the polar modes, α is 1.78, and with a mean phonon of 16 meV the length √(ħ/2mω) is 20.0 Å. The polaron is bound by 28.9 meV, and its mass is 0.74. With the band's anisotropy, the coupling is taken to add to the polaron's mass as α = 2.32 would in a round band. By direction and band, the masses run from about 0.21 to 1.6 or more, so one mass stands for them only roughly.", "Holes, at Γ: the conductivity mass is 0.39, and α uses ⟨√m⟩² = 0.53. Summed over the polar modes, α is 1.67, and with a mean phonon of 16 meV the length √(ħ/2mω) is 21.3 Å. The polaron is bound by 27.0 meV, and its mass is 0.61. With the band's anisotropy, the coupling is taken to add to the polaron's mass as α = 2.34 would in a round band. By direction and band, the masses run from about 0.16 to 1.6 or more, so one mass stands for them only roughly.", "The remaining notes are on the crystal's structure and ground state.", "The ground state's band edges weren't searched for again with spin–orbit coupling, so its gap with that may be too wide."]}, "run_times": {"this_property": ["Our DFT code, r²SCAN+rVV10 finite-difference Γ-point phonons with their ground state (12 atoms, 48 k-points): 6.3 min on 16 vCPUs (AMD EPYC).", "Our DFT code, r²SCAN DFPT permittivity and Born charges with their ground state (12 atoms, 48 k-points, 256-point k-mesh for the field's response in a reduced basis): 4.9 min on 16 vCPUs (AMD EPYC).", "Our DFT code, r²SCAN+rVV10 single point with band energies, 2 runs (12 atoms, 24 k-points, bands at 56 k-points): 12 s each on 16 vCPUs (AMD EPYC).", "Our DFT code, r²SCAN+rVV10 single point with band energies (12 atoms, 24 k-points, bands at 1 k-point): 12 s on 4 vCPUs (AMD EPYC).", "Together these used 3.1 vCPU-hours."]}}